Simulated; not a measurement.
{"formula": "Ti6CoNi2", "space_group": "Amm2", "property": "Bader charges", "method": {"name": "r²SCAN, with Bader's analysis of the density", "program": "our DFT code", "known_error": "In our tests on over 100 crystals, our DFT code's and VASP's mean charges of an element differed by 0.01 e in the median, and by about 0.3 e at most, in perchlorates, where our DFT code's match a calculation with all the electrons."}, "notes": ["Sites are numbered by element in the order of the structure's list, and are given only where an element's atoms differ by 0.05 e or more.", "A Bader charge is not an oxidation state: in a salt it's usually smaller, and in an alloy it also counts how the atoms share the space.", "Our own script averages the atoms' charges, and gives any maximum of the density on a bond between two like atoms of a non-metal or metalloid to those atoms.", "Electrons between the atoms, as in an electride, count as an atom's unless the density has a maximum there.", "The remaining notes are on the crystal's structure and ground state.", "r²SCAN puts the magnetic metals Cr, Fe and Co too low in energy beside many of their compounds, so one that has been made can seem unstable, most of all where that element is among its competing phases."], "values": {"mean_charges_e": {"Ti": 1.12, "Co": -2.56, "Ni": -2.08}, "charges_of_unlike_sites_e": {"Ti1": 1.02, "Ti2": 1.08, "Ti3": 1.24, "Ti4": 1.07}, "mean_basin_volumes_Å3": {"Ti": 11.7, "Co": 22.6, "Ni": 21.2}}, "structure": {"cell": {"a": 4.054, "b": 11.648, "c": 5.737}, "sites": [["Ti", "2a", 0, 0, 0], ["Ti", "2b", 0.5, 0, 0.33], ["Ti", "4d", 0, 0.1926, 0.395], ["Ti", "4e", 0.5, 0.1277, 0.7523], ["Co", "2a", 0, 0, 0.57], ["Ni", "4e", 0.5, 0.1783, 0.1375]], "relaxed_in": "r²SCAN", "starting_structure": "a calculated one from the Alexandria database"}, "ground_state": {"method": "r²SCAN", "program": "our DFT code", "energy_above_hull_meV_per_atom": 83, "magnetic_order": "none"}, "run_times": {"this_property": ["Our DFT code, r²SCAN single point with Bader charges (9 atoms, 648 k-points): 2.3 min on 4 vCPUs (Intel Xeon)."]}}